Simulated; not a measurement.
{"formula": "YNiCu2", "space_group": "R3m", "property": "orbital make-up of the electronic states", "method": {"name": "r²SCAN, with Löwdin's projections of the states", "program": "our DFT code", "known_error": "In our tests on 61 crystals, our DFT code and VASP agreed within 0.05 eV on a centre and 1 point on a share nine times in ten, but another choice of orbitals often changes a share by 10 to 60% of itself, and typically moves a centre by 0.1 eV, or by 0.3 for an early metal's d and 0.7 for a metal's p."}, "notes": ["Our DFT code projects the states on free atoms' orbitals, made orthogonal by Löwdin's method, and our own script averages over energy, so counts and shares are approximate.", "A shell's centre is the mean energy of the middle 80% of its filled states, over all its element's atoms, and its marks are the means around their 10% and 90% points. Its count includes its share of the bonds, so a formally empty shell has one too.", "Energies are from the Fermi level, and states are counted down to −12 eV, or −17 for Y 4d. A shell may have gaps between its marks, so its centre is a mean and needn't be a level. Weight in a distant band can pull a mark far out, and the centre too.", "Densities of states are of both spins, and are converged to about 5%, except beside narrow peaks and in dips. Those at the Fermi level are averaged over about 0.1 eV, so beside a steep edge they take in its tail.", "The rest of the states lies in shells that aren't named, such as most elements' outer s, or in no orbital, as between the atoms. Most metals' empty p shells aren't projected on, so their neighbours' counts and shares take in part of that weight.", "The d shell of Y is wide enough to take in part of the neighbours' states, so its weight in the filled states and at the Fermi level can be too high."], "structure": {"cell": {"a": 4.078, "c": 13.613}, "sites": [["Y", "3a", 0, 0, 0], ["Ni", "3a", 0, 0, 0.2023], ["Cu", "3a", 0, 0, 0.5088], ["Cu", "3a", 0, 0, 0.7987]], "relaxed_in": "r²SCAN", "starting_structure": "a calculated one from the Alexandria database"}, "values": {"filled_shells": {"Y 4d": {"electrons_per_atom": 2.2, "centre_eV": -2.43, "lower_mark_eV": -5.0, "upper_mark_eV": -0.3}, "Ni 3d": {"electrons_per_atom": 9.0, "centre_eV": -1.67, "lower_mark_eV": -3.4, "upper_mark_eV": -0.8}, "Cu 3d": {"electrons_per_atom": 9.7, "centre_eV": -3.24, "lower_mark_eV": -4.3, "upper_mark_eV": -1.9}}, "states_at_the_fermi_level_per_eV_per_atom": 0.5, "mean_states_per_eV_per_atom_in_ranges_from_the_fermi_level": {"−1.5 to 0 eV": 1.1, "−0.3 to 0 eV": 0.6, "0 to 0.3 eV": 0.41, "0 to 1.5 eV": 0.61}, "shares_at_the_fermi_level_percent": {"Y 4d": 33, "Ni 3d": 25, "Cu 3d": 12, "the rest": 30}, "states_at_the_fermi_level_per_eV_per_atom_of_its_element": {"Y 4d": 0.67, "Ni 3d": 0.51, "Cu 3d": 0.12}}, "ground_state": {"method": "r²SCAN", "program": "our DFT code", "energy_above_hull_meV_per_atom": 69, "magnetic_order": "none"}, "notes_on_the_results": {"notes": ["Within 1.5 eV of the Fermi level the density of states, per eV and atom and averaged over about 0.1 eV, is highest (2.21) at −1.35 eV. It stays above half of that from −2.03 to −0.73 eV, which reaches beyond those 1.5 eV. Within 1.5 eV of the Fermi level it is lowest (0.39) at +0.20 eV.", "The remaining notes are on the crystal's structure and ground state.", "Another structure of this formula, one from Alexandria in space group Cmcm, lies 26 meV per atom below the crystal."]}, "run_times": {"this_property": ["Our DFT code, r²SCAN single point with density of states (4 atoms, 10×10×10 k-mesh, 19×19×19 k-mesh for the density of states): 55 s on 4 vCPUs (Intel Xeon)."]}}